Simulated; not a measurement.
{"formula": "Sr2Pt4Sn3Sb", "space_group": "P-4m2", "property": "Mössbauer parameters", "of": {"nucleus": "119Sn"}, "method": {"name": "r²SCAN", "program": "dft", "known_error": "In our tests its isomer shifts missed 27 measured ones by 0.12 mm/s on average, and its splittings were typically a quarter off, and too large for tin(II)."}, "notes": ["The parameters are for atoms at rest. Velocities are for the γ ray of 23.87 keV. The splitting has the sign of eQVzz, for the excited level's tabulated quadrupole moment Q of −132 mb (Stone, IAEA, INDC(NDS)-0833, 2021). A site's number counts its element's sites in the structure's order.", "The isomer shift is against CaSnO₃ or SnO₂, from the density at the nucleus by a straight line that is fitted to the measured shifts of 27 sites. How well it ranks similar crystals hasn't been tested.", "Spin–orbit coupling is left out, which can move the gradients at and beside Pt, Sn and Sb. In our tests it moved some heavy elements' by next to nothing, and Bi's in Bi₂Se₃ by over half."], "structure": {"cell": {"a": 4.719, "c": 10.474}, "sites": [["Sr", "2g", 0, 0.5, 0.2448], ["Pt", "1a", 0, 0, 0], ["Pt", "1b", 0.5, 0.5, 0], ["Pt", "2g", 0, 0.5, 0.6245], ["Sn", "1c", 0.5, 0.5, 0.5], ["Sn", "2g", 0, 0.5, 0.8786], ["Sb", "1d", 0, 0, 0.5]], "relaxed_in": "r²SCAN", "starting_structure": "a calculated one from the Alexandria database"}, "values": {"sites": {"Sn1": {"isomer_shift_mm_per_s": 1.88, "quadrupole_splitting_mm_per_s": 1.17, "Vzz_1e21_V_per_m2": -14.1, "asymmetry": 0, "Vzz_axis": "along c"}, "Sn2": {"isomer_shift_mm_per_s": 1.67, "quadrupole_splitting_mm_per_s": 0.22, "Vzz_1e21_V_per_m2": -2.71, "asymmetry": 0.07, "Vzz_axis": "along c (towards a neighbouring Pt)"}}, "mean_isomer_shift_mm_per_s": 1.74}, "ground_state": {"method": "r²SCAN", "program": "dft", "energy_above_hull_meV_per_atom": 37, "magnetic_order": "none"}, "notes_on_the_results": {"notes": ["By Löwdin's projections, Sn1's valence shell holds 1.43 s and 2.69 p electrons, of which the p orbital along the axis of Vzz holds 1.05 electrons, and the two across it 0.82 each on average; Sn2's valence shell holds 1.38 s and 2.79 p electrons, of which the p orbital along the axis of Vzz holds 0.95 electrons, and the two across it 0.92 each on average. These counts move charge from anions to cations, so they compare only between sites with like neighbours, and to about 0.03 electron. In our tests such counts followed large changes of a gradient, but not always those of about 10%. In a few test crystals an s electron was worth about +3.6 mm/s of shift, and a p electron −0.4."]}, "run_times": {"this_property": ["r²SCAN single point with electric field gradients (10 atoms, 1,690 k-points): 28 s on 16 vCPUs (AMD EPYC).", "r²SCAN single point with electric field gradients (10 atoms, 784 k-points): 69 s on 4 vCPUs (AMD EPYC).", "r²SCAN single point (10 atoms, 384 k-points): 52 s on 4 vCPUs (AMD EPYC).", "Together these used 16 vCPU-minutes."]}}